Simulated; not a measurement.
{"formula": "Ca2PtZn2", "space_group": "C2/m", "property": "electric field gradients and quadrupole couplings", "method": {"name": "r²SCAN", "program": "dft", "known_error": "These runs use's own PAW data, which differ from the ground state's."}, "notes": ["The gradients are for atoms at rest. Vzz is the tensor's principal value of largest size. A coupling is the size of eQVzz/h, for the isotope's tabulated quadrupole moment Q (Stone, IAEA, INDC(NDS)-0833, 2021). A site's number counts its element's sites in the structure's order.", "Spin–orbit coupling is left out, which can move the gradients at and beside Pt. In our tests it moved some heavy elements' by next to nothing, and Bi's in Bi₂Se₃ by over half.", "We haven't compared a gradient at Pt with measurement, so the known error doesn't cover it."], "caution": "Some of these results are doubtful; see the notes after them.", "values": {"sites": {"Ca1": {"Vzz_1e21_V_per_m2": 2.34, "asymmetry": 0.81, "isotope": "43Ca", "quadrupole_coupling_size_MHz": 2.31, "highest_NQR_line_MHz": 0.46}, "Ca2": {"Vzz_1e21_V_per_m2": 1.77, "asymmetry": 0.11, "isotope": "43Ca", "quadrupole_coupling_size_MHz": 1.74, "highest_NQR_line_MHz": 0.373}, "Pt": {"Vzz_1e21_V_per_m2": -12.5, "asymmetry": 0.29, "Vzz_axis": "towards a neighbouring Zn"}, "Zn1": {"Vzz_1e21_V_per_m2": -2.84, "asymmetry": 0.96, "isotope": "67Zn", "quadrupole_coupling_size_MHz": 8.38, "highest_NQR_line_MHz": 2.23}, "Zn2": {"Vzz_1e21_V_per_m2": -7.99, "asymmetry": 0.25, "isotope": "67Zn", "quadrupole_coupling_size_MHz": 23.6, "highest_NQR_line_MHz": 6.99}}}, "structure": {"cell": {"a": 10.586, "b": 4.274, "c": 10.914, "beta": 114.3}, "sites": [["Ca", "4i", 0.0059, 0, 0.3378], ["Ca", "4i", 0.2013, 0, 0.1256], ["Pt", "4i", 0.2885, 0, 0.6688], ["Zn", "4i", 0.3367, 0, 0.4485], ["Zn", "4i", 0.4937, 0, 0.1128]], "relaxed_in": "r²SCAN", "starting_structure": "a calculated one from the Alexandria database"}, "ground_state": {"method": "r²SCAN", "program": "dft", "energy_above_hull_meV_per_atom": 25, "magnetic_order": "none"}, "notes_on_the_results": {"notes": ["By Löwdin's projections in the DFT code, Pt's d orbitals hold 9.31 electrons, and dxy + dx²−y² − (dxz + dyz)/2 − dz² is +0.02, with z along the axis of Vzz. These counts move charge from anions to cations, so they compare only between sites with like neighbours, and to about 0.03 electron. A positive imbalance makes Vzz more positive, but uneven p orbitals, which aren't counted, often outweigh it.", "The gradient at Pt is what is left of large parts that cancel.", "At Ca1, Ca2, Zn1 and Zn2, a coarser mesh of k-points may change the gradient by up to a quarter, or by 0.04 × 10²¹ V/m² where it is small.", "Where the asymmetry is near 1, Vzz's sign and axis say little."]}, "run_times": {"this_property": ["r²SCAN single point with electric field gradients (10 atoms, 1,920 k-points): 2.3 min on 16 vCPUs (Intel Xeon).", "r²SCAN single point with electric field gradients on a coarser k-mesh as a check (10 atoms, 960 k-points): 88 s on 4 vCPUs (Intel Xeon).", "r²SCAN single point (10 atoms, 480 k-points): 14 s on 16 vCPUs (AMD EPYC).", "Together these used 46 vCPU-minutes."]}}